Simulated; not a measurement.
{"fragment": "SiI2OH", "formula": "SiHOI2", "face": "Mo₃Si(110)", "about": "Part of a network of reactions for the thermal atomic layer deposition of Mo3Si on itself. The slab was cut from the crystal at rev-vdW-DF2's lattice (a = 4.891 Å), and is 6.7 Å thick, with its lowest 44% of atoms held and Si outermost. In rev-vdW-DF2 it had the lowest surface energy of 15 endings of 5 low-index faces that aren't polar, each in its smallest cell, at chemical potentials midway between those of the film's equilibria with its two neighbouring solids. In rev-vdW-DF2's tests of this slab with Cl, CO and an adatom, a finer k-mesh than the energies' moved an energy of adsorption by up to 0.008 eV (0.5%), a wider cell (where the site was the same) by 0.005 eV (0.3%), and more held layers by 0.05 eV (3.1%), where the percentages are of those energies' mean size.", "method": "Plane-wave PAW DFT. rev-vdW-DF2 made the structures and vibrations, from starts that learned potentials proposed, and r²SCAN+rVV10, optB88-vdW and RPBE are single points on those structures. optB88-vdW is close kin to rev-vdW-DF2, so their agreement shows little, and RPBE has no dispersion, so it binds large fragments too weakly. A star marks what is adsorbed. Each fragment is alone in its cell on a clean face, where a film that grows is crowded and rough. Energies are electronic, with no zero-point energy unless they say so. The slab is Mo48Si24, with its lowest 32 atoms held, in a cell of 1.35 nm² by 25 Å, with a dipole correction. Its k-mesh is 2×2 shifted for structures and 3×3 shifted for energies, which are extrapolated from a Gaussian smearing of 0.2 eV. Each energy had a search for lower electronic states. rev-vdW-DF2's also tested for a magnet, and the other methods have spin only where it found one. Free molecules and solids were relaxed in rev-vdW-DF2 too, in cells and meshes of their own, and each method has one cutoff for them and the slab. Atoms count as bonded within 1.22 times the sum of their covalent radii plus 0.1 Å, and hollows of different stacking aren't told apart. Wavenumbers are with the slab held still, so by the reduced mass the stretch of a bond to one of its atoms is too low, by up to about half where that atom is much the lighter.", "search": "The learned potential PET-MAD relaxed 112 starts, which were made by docking it at random sites. It then tried 64 changes to the lowest. Another learned potential relaxed 144 more starts. DFT relaxed 4 of the proposed structures.", "known_errors": ["Against 9 binding energies of H, O and small molecules on Ru, Rh and Ir, derived from measurements, the mean absolute error was 0.33 eV (29% of the mean size) in rev-vdW-DF2, 0.49 (43%) in r²SCAN+rVV10, 0.33 (29%) in optB88-vdW and 0.29 (25%) in RPBE. In rev-vdW-DF2, all of them were too strong. RPBE's error is mostly that of NH₃ and two alkanes, which it binds too weakly or not at all. In rev-vdW-DF2, 7 differences between them of over 0.2 eV (0.61 on average) were 25% off, and 100% had the right sign. So rev-vdW-DF2 missed our pass mark (0.2 eV and 25%, with differences under 50% off and 85% right in sign). Trends between faces are barely tested. No measured case had a halogen, a precursor or a large ligand, or was on Mo or a compound.", "A random 75 early fragments were searched again, about three times as hard and from another seed. In rev-vdW-DF2 that found a state over 0.1 eV lower (3% of a mean formation energy) in 6 of them, by at most 0.8 eV. The larger ones among them had had about 50 to 65 starts on PET-MAD, where later ones have 112."], "first_starts_that_became_something_else_on_PET-MAD": {"SiIOH* + I*": 28, "SiOH* + 2 I*": 13}, "formation_energy_eV": {"reaction": "H2O(g) + SiH4(g) + 2 HI(g) → SiI2OH* + 3.5 H2(g)", "rev-vdW-DF2": -4.24, "r²SCAN+rVV10": -4.26, "optB88-vdW": -4.29, "RPBE": -2.82, "range": "1.47 eV, 38% of their mean size (0.05 eV without RPBE)", "signs": "agree"}, "in_rev-vdW-DF2": {"bonded": "Si to 1 Mo; I to 1 Mo (×2)", "bonds_to_the_slab_Å": {"Si3–Mo(s)": [2.46], "I4–Mo(s)": [2.97], "I5–Mo(s)": [2.97]}, "own_bonds_Å": {"O1–H2": 0.97, "O1–Si3": 1.65, "Si3–I4": 2.72, "Si3–I5": 2.72}, "bader_charge_e": -0.33, "bader_charges_e": {"O1": -1.38, "H2": 0.58, "Si3": 1.25, "I4": -0.39, "I5": -0.39}, "work_function_eV": {"clean": 4.7, "with_it": 4.45}, "d_band_centre_of_the_bonded_atoms_when_clean_eV": -0.28, "largest_move_of_a_slab_atom_Å": 0.13, "wavenumbers_cm-1": "36 43 48 68 81 94 133 144 182 212 246 288 731 864 3715", "poses_and_their_eV_above_it_on_the_structures_mesh": [["Si to 1 Mo; I to 1 Mo (×2)", 0.0], ["Si to 1 Mo; I to 1 Mo", 0.26], ["O to 1 Mo; Si to 2 Mo and 2 Si", 0.49]], "structure_Å": "O1 0.00 0.00 3.20; H2 -0.19 -0.27 4.11; Si3 -0.60 -0.85 1.92; I4 0.15 -3.41 2.47; I5 -3.26 -1.00 2.47; Mo(s) -0.32 -0.46 -0.49; Mo(s) 0.51 -3.51 -0.48; Mo(s) -3.47 -0.69 -0.48"}, "run_times": ["a search for a fragment's poses with the learned potential PET-MAD (77 atoms): 408 s on 16 vCPUs (AMD EPYC).", "relaxations with a learned potential, and not DFT (77 atoms): 30 s on one shared H100.", "rev-vdW-DF2 relaxation of a slab, 5 runs (72 to 77 atoms): 31 to 141 s each on 16 vCPUs (AMD EPYC, Intel Xeon).", "rev-vdW-DF2 single point on a slab, with a search for lower electronic states, 3 runs (72 to 77 atoms): 15 to 265 s each on 16 vCPUs (AMD EPYC).", "r²SCAN+rVV10 single point on a slab, with a search for lower electronic states, 2 runs (72 to 77 atoms): 108 to 306 s each on 16 vCPUs (AMD EPYC, Intel Xeon).", "optB88-vdW single point on a slab, with a search for lower electronic states, 2 runs (72 to 77 atoms): 43 to 167 s each on 16 vCPUs (AMD EPYC, Intel Xeon).", "RPBE single point on a slab, with a search for lower electronic states, 2 runs (72 to 77 atoms): 35 to 74 s each on 16 vCPUs (AMD EPYC, Intel Xeon).", "rev-vdW-DF2 force constants of an adsorbate by finite differences in the DFT code (77 atoms): 1,030 s on 16 vCPUs (Intel Xeon)."]}